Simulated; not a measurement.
{"formula": "Li2AgAsO4", "space_group": "I-42m", "property": "Bader charges", "method": {"name": "r²SCAN, with Bader's analysis of the density", "program": "our DFT code", "known_error": "In our tests on over 100 crystals, our DFT code's and VASP's mean charges of an element differed by 0.01 e in the median, and by about 0.3 e at most, in perchlorates, where our DFT code's match a calculation with all the electrons."}, "notes": ["A Bader charge is not an oxidation state: in a salt it's usually smaller, and in an alloy it also counts how the atoms share the space.", "Our own script averages the atoms' charges, and gives any maximum of the density on a bond between two like atoms of a non-metal or metalloid to those atoms.", "The remaining notes are on the crystal's structure and ground state.", "r²SCAN puts Cu's and Ag's filled d levels too high, so such a compound's gap is typically 0.8 to 1.5 eV too narrow, and can close."], "values": {"mean_charges_e": {"Li": 0.9, "Ag": 0.64, "As": 2.78, "O": -1.31}, "mean_basin_volumes_Å3": {"Li": 3.1, "Ag": 19.2, "As": 7.7, "O": 15.0}}, "structure": {"cell": {"a": 4.942, "c": 7.62}, "sites": [["Li", "4d", 0, 0.5, 0.25], ["Ag", "2a", 0, 0, 0], ["As", "2b", 0, 0, 0.5], ["O", "8i", 0.1956, 0.1956, 0.368]], "relaxed_in": "r²SCAN", "starting_structure": "a calculated one from the Alexandria database"}, "ground_state": {"method": "r²SCAN", "program": "our DFT code", "energy_above_hull_meV_per_atom": 22, "magnetic_order": "none"}, "run_times": {"this_property": ["Our DFT code, r²SCAN single point with Bader charges (8 atoms, 432 k-points): 8 s on 4 vCPUs (AMD EPYC)."]}}